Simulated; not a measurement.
{"formula": "AgAu4Bi", "space_group": "F-43m", "property": "optical response and colour of a metal", "method": {"name": "r²SCAN", "program": "dft", "known_error": "In our tests on 21 metals, its reflectance near 633 nm missed the measured one by 4 percentage points in the median, but by 19 to 28 in copper, TiN and AuAl₂, and in an earlier test by 38 in VN."}, "notes": ["The spectrum is that of independent particles, without local fields or spin–orbit coupling. The free electrons' damping isn't calculated, but taken as 0.1 eV. The transitions between bands are smeared by 0.1 eV, and their lifetimes, which would smooth peaks and dips, are left out.", "A reflectance is a flat surface's at normal incidence, and the colour is that of its mirror reflection in daylight. They and ε are means over polarisations. The film is free-standing and has that mean ε, and the sunlight is AM1.5G. The sphere is far smaller than the wavelength, and a value for a range is a mean over photon energy. The dip is the lowest clear local minimum from 390 to 750 nm, and its place is only rough.", "r²SCAN puts the filled d bands of Au too high, so any transitions from them begin too low, in a true metal by some tenths of an eV.", "The lowest plasmon is taken as the first energy at which ε₁ rises through zero with an ε₂ under 2, or under 5 if that zero is sharp. The strongest peak of energy loss can lie far higher. Over 8 eV ε₁ often grazes zero, so the plasmon can be many eV wide, and another zero could have counted. Its energy hasn't been tested against measurement."], "values": {"unscreened_plasma_energy_of_free_electrons_eV": 3.65, "lowest_plasmon_eV": 10.28, "interband_onset_eV": null, "reflectance_percent": {"450 nm": 46, "550 nm": 55, "633 nm": 54, "650 nm": 54}, "permittivity_at_633_nm": {"ε1": -2.4, "ε2": 18}, "dip_in_reflectance": {"wavelength_nm": 460, "reflectance_percent": 46}, "interband_ε2": {"0.5 eV": 113, "0.75 eV": 96, "1 eV": 49, "1.25 eV": 21, "1.5 eV": 12, "2 eV": 18, "3 eV": 14, "5 eV": 6.1}, "plasmonic_quality_−ε1/ε2_at_633_nm": 0.13, "colour_CIELAB": {"L*": 78, "a*": -1, "b*": 7, "C*": 7}, "sunlight_absorbed_by_an_opaque_piece_percent": 37, "daylight_through_a_10_nm_film_percent": 28, "absorption_of_a_small_sphere_in_water_um2_per_um3": {"400 to 700 nm": 18, "700 to 1350 nm": 6.0}, "mean_interband_ε2_from_800_to_2500_nm": 56}, "structure": {"cell": {"a": 7.859}, "sites": [["Ag", "4a", 0, 0, 0], ["Au", "16e", 0.6255, 0.6255, 0.6255], ["Bi", "4c", 0.25, 0.25, 0.25]], "relaxed_in": "r²SCAN", "starting_structure": "a calculated one from the Alexandria database"}, "ground_state": {"method": "r²SCAN", "program": "dft", "energy_above_hull_meV_per_atom": 109, "magnetic_order": "none"}, "notes_on_the_results": {"notes": ["The mean ε₁ first rises through zero at 2.69 eV, but with an ε₂ of 12 that is too damped to count as a plasmon. The lowest zero that is sharp, or has little loss, is the plasmon at 10.28 eV.", "Up to 8 eV, the mean ε₂ of the transitions between bands has a local peak of 18 at 2.0 eV. It is already over 1 at 0.3 eV, the lowest energy that is looked at, so no onset is given. A clear window, in which it stays under 1 just above the plasmon, is looked for only where the plasmon lies under 5 eV.", "Between 0.5 and 5 eV, a small sphere of it in water absorbs with its most prominent peak at 1.64 eV, where its cross-section for each volume is 13 μm² per μm³ and ε is −4.8 + 13i. By 5 eV that cross-section has risen further, to 75. The sphere's plasmon needs ε₁ near −3.5 and a small ε₂."]}, "run_times": {"this_property": ["r²SCAN single point with independent-particle optics (6 atoms, 8×8×8 k-mesh, 92 bands, k·p interpolation between the k-points): 48 s on 4 vCPUs (Intel Xeon)."]}}